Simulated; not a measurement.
{"formula": "Mg2SiO4", "space_group": "Imma", "property": "point defect", "of": {"defect": "O vacancy", "site": ["O", "4e", 0, 0.25, 0.7826]}, "method": {"name": "r²SCAN supercell at one k-point, searched from several starting structures in PBEsol, corrected for its size, and set against HSE06's band edges", "program": "VASP 6.6.1, with our DFT code for the band edges and the permittivity, and pydefect 0.10.1 for the correction", "known_error": "Seven anion vacancies' levels were 0.6 eV from measured ones on average; formation energies were 0.5 eV off for Schottky and Frenkel pairs, nearly all in halides, and a like calculation of neutral oxygen vacancies was 0.8 eV off."}, "notes": ["The remaining notes are on the crystal's structure and ground state.", "The measured crystal that matches it was made under high pressure, and may be only metastable at normal pressure.", "A real form can lie above another if it is made at high pressure or temperature. DFT can also misrank two forms, as r²SCAN puts rutile above anatase, and hcp Co above bcc.", "The gap in r²SCAN is typically 20 to 30% too narrow, by our tests."], "caution": "Some of these results are doubtful; see the notes after them.", "structure": {"cell": {"a": 5.7, "b": 11.439, "c": 8.248}, "sites": [["Mg", "4a", 0, 0, 0], ["Mg", "4e", 0, 0.25, 0.0289], ["Mg", "8g", 0.25, 0.6275, 0.25], ["Si", "8h", 0, 0.1198, 0.3831], ["O", "4e", 0, 0.25, 0.2828], ["O", "4e", 0, 0.25, 0.7826], ["O", "8h", 0, 0.0098, 0.2553], ["O", "16j", 0.239, 0.1227, 0.4926]], "relaxed_in": "r²SCAN", "starting_structure": "a measured one from the Crystallography Open Database"}, "values": {"host_band_gap_eV": 6.63, "stable_charges": [2, 1, 0], "further_charges_may_be_stable": true, "transition_levels": [{"charges": "+2/+1", "above_valence_band_eV": 2.76, "below_conduction_band_eV": 3.87}, {"charges": "+1/0", "above_valence_band_eV": 4.28, "below_conduction_band_eV": 2.35}], "formation_energy_with_fermi_level_at_valence_band_top_eV": {"+2": -4.28, "+1": -1.52, "0": 2.75}, "formation_energy_with_fermi_level_in_mid_gap_eV": 1.79, "growth_for_these_energies": {"favours_the_defect": "most", "chemical_potentials_from_elements_at_0_K_eV": {"O": -4.66}, "in_equilibrium_with": ["the phases into which the crystal would decompose, in its place", "elemental Si", "solid Mg₁₄Si₅O₂₄"]}, "opposite_growth": {"chemical_potentials_from_elements_at_0_K_eV": {"O": -1.1}, "in_equilibrium_with": ["the phases into which the crystal would decompose, in its place", "O₂ gas at 1000 K and 1 bar"], "adds_to_formation_energy_eV": 3.56}, "unpaired_electrons": {"+2": 0, "+1": 1, "0": 0}, "capture_of_a_carrier": {"charge_before": 2, "captures": "electron", "zero_phonon_line_eV": 3.87, "relaxation_energy_eV": null, "mean_phonon_energy_meV": null, "huang_rhys_factor": null, "classical_barrier_to_nonradiative_capture_eV": null, "emission_peak_if_radiative_eV": null, "emission_width_at_300_K_eV": null}}, "ground_state": {"method": "r²SCAN", "program": "our DFT code", "energy_above_hull_meV_per_atom": 38, "magnetic_order": "none"}, "notes_on_the_results": {"notes": ["Charges from +2 to 0 were calculated, in a supercell of 112 atoms whose images lie 10.0 Å apart. There, at one mean-value k-point, away from Γ, VASP relaxed eight defect structures with PBEsol, and then, with r²SCAN, the best at each charge that the defect held. A relaxation stops, often at its first step in the second functional, once it is predicted to gain under 4 meV more in the first or 8 meV in the second, and that gain is counted. One that runs out of steps may have up to 50 meV left. The size correction (after Kumagai and Oba) uses a static permittivity of 7.4 to 7.9 by axis. Of three sites it is on the one that is lowest at a charge of +2, by 0.30 and 0.70 eV in PBEsol. Its other charges were started only there, and on another site its levels may differ. Of the four sites that O has, only three were calculated.", "Aligned by the mean electrostatic potential, HSE06's valence-band top lies 0.90 eV below r²SCAN's, and its conduction-band bottom 0.18 eV above r²SCAN's, whose gap is 5.56 eV with the supercell's settings. Unless it is said below, a deep level stays put while those edges move, so its depth changes by that edge's shift.", "At a charge of +2, its 5 nearest Mg (at first 2.02 Å away) move about 0.25 Å outwards. At a charge of +1, with one unpaired electron, its 5 nearest Mg (at first 2.02 Å away) move about 0.1 Å outwards. At a charge of 0, its 5 nearest Mg (at first 2.02 Å away) move by under 0.05 Å on average.", "Lower forms of this crystal don't count as competing phases. So where a listed phase is only such a form with defects in it, as judged by its atoms' distances to their neighbours, its energy is raised by this crystal's height above that form. These energies put the crystal 11 meV per atom above its competing phases of other formulas, which is within the functional's error, so it is taken as level with them, which narrows the chemical potentials' range or fixes them.", "At a charge of +2 the defect can capture an electron from the conduction-band bottom, which frees 3.87 eV. The energy that the atoms then give to phonons is too sensitive to the small forces that were left on the initial structure, so it isn't given, and nor is what follows from it. Any error in HSE06's gap passes into these energies.", "No run was made at a negative charge, since the search stops where PBEsol shows no level of the defect's own for more electrons, so such a state isn't ruled out.", "O₂ is taken as no richer than at 1000 K and 1 bar, and all else is at 0 K. With the Fermi level less than 2.14 eV above the valence-band top its energy is below zero, so it would form until it had pushed the Fermi level back.", "HSE06 often makes so wide a gap too narrow, by a few tenths of an eV or, in the widest, by over 2 eV, so levels may lie further from one edge or both than is given, and one just inside the true gap may be missed. The edges' error also passes into the formation energies of charged states, and of those with a shallow or localised carrier.", "The remaining notes are on the crystal's structure and ground state.", "The crystal lies 38 meV per atom above another structure of this formula, a measured one (COD 9014297) in space group Pnma."]}, "run_times": {"this_property": ["Our DFT code, r²SCAN single point (28 atoms, 32 k-points): 9 s on 4 vCPUs (Intel Xeon 6975P-C).", "Our DFT code, HSE06 single point (28 atoms, 32 k-points): 71 s on 16 vCPUs (AMD EPYC).", "Our DFT code, r²SCAN single point with band energies (28 atoms, 75 k-points, bands at 4 k-points): 12 s on 4 vCPUs (Intel Xeon 6975P-C).", "Our DFT code, r²SCAN DFPT Γ-point phonons, permittivity and Born charges with their ground state (28 atoms, 32 k-points, further k-points of its own for the field's response): 82 s on 4 vCPUs (AMD EPYC 9R05).", "pydefect, finite-size charge corrections, 10 runs: 2 to 4 s each on 4 vCPUs (AMD EPYC), summing to 30 s.", "Its runs, timed or not, include those on the perfect crystal, and any on an element, but not those behind its hull of competing phases."]}}